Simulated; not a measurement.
{"formula": "La2W3O12", "space_group": "C2/c", "property": "Seebeck coefficient against doping and temperature", "of": {"carriers": "holes"}, "method": {"name": "Boltzmann equation at a constant relaxation time, on HSE06's bands with spin–orbit coupling, as our own script fitted them to its levels and r²SCAN's", "program": "The DFT code and BoltzTraP2 26.3.1", "known_error": "In our only tests with gaps over 1 eV in r²SCAN, on three oxides and TiCoSb, whose gaps reach 2.2 eV, it fell short of all 14 measured coefficients, typically by a third. Our checks add no k-points between the lines that a note describes, so a value can occasionally be off by several times what they show, above all where many bands cross near an edge, as in a supercell."}, "notes": ["Each mass is that of one parabolic band with as many holes and the same conductivity or Seebeck coefficient.", "The values without an axis are for grains of all orientations side by side. In so low a symmetry the axes are the conductivity's principal ones, which are found anew at each doping and temperature.", "While one sign of carrier conducts, the coefficient depends on how the relaxation time changes with energy, and not on its length. The second set of values has scattering in proportion to the density of states, which in doped crystals missed measurements by more, nearly always falling short, and sometimes had the wrong sign.", "Doping only moves the Fermi level in the static crystal's bands, which is crude at 10²¹ per cm³. Phonon drag and polarons are left out, and whether the crystal can be so doped or so heated isn't calculated.", "The remaining notes are on the crystal's structure and ground state.", "In a wide-gap oxide of Ti, V, Nb, Ta, Mo or W, the gap in r²SCAN is typically 0 to 15% below the measured edge of absorption, by our tests."], "caution": "Some of these results are doubtful; see the notes after them.", "values": {"net_doping_per_cm3": [1e+18, 1e+19, 1e+20, 1e+21], "seebeck_coefficient_microvolt_per_K": {"300 K": [727, 528, 330, 138], "600 K": [796, 597, 399, 203], "900 K": [834, 636, 438, 240]}, "seebeck_coefficient_with_scattering_by_density_of_states_microvolt_per_K": {"300 K": [696, 497, 299, 105], "600 K": [766, 567, 369, 173], "900 K": [809, 610, 412, 215]}, "seebeck_coefficient_by_axis_microvolt_per_K": {"best conducting": {"300 K": [730, 532, 334, 145], "600 K": [800, 601, 403, 207], "900 K": [832, 634, 436, 237]}, "second": {"300 K": [722, 523, 325, 126], "600 K": [null, null, null, null], "900 K": [null, null, null, null]}, "third": {"300 K": [729, 531, 333, 140], "600 K": [816, 618, 420, 228], "900 K": [867, 668, 470, 275]}}, "conductivity_over_relaxation_time_1e18_per_ohm_m_s": {"300 K": [0.0049, 0.049, 0.48, 4.0], "600 K": [0.0029, 0.029, 0.29, 2.6], "900 K": [0.002, 0.02, 0.2, 1.9]}, "conductivity_over_relaxation_time_by_axis_1e18_per_ohm_m_s": {"best conducting": {"300 K": [0.0075, 0.075, 0.73, 6.2], "600 K": [0.0046, 0.046, 0.46, 4.1], "900 K": [0.0032, 0.032, 0.32, 3.0]}, "second": {"300 K": [0.0052, 0.052, 0.51, 4.1], "600 K": [null, null, null, null], "900 K": [null, null, null, null]}, "third": {"300 K": [0.002, 0.02, 0.19, 1.6], "600 K": [0.0013, 0.013, 0.12, 1.1], "900 K": [0.00099, 0.0099, 0.099, 0.94]}}, "fermi_level_below_the_valence_band_top_eV": {"300 K": [-0.17, -0.11, -0.05, 0.02], "600 K": [-0.39, -0.27, -0.15, -0.03], "900 K": [-0.63, -0.46, -0.28, -0.09]}, "conductivity_mass_in_electron_masses": {"300 K": [5.8, 5.8, 5.9, 7.1], "600 K": [9.8, 9.8, 9.9, 11], "900 K": [14, 14, 14, 15]}, "seebeck_mass_in_electron_masses": {"300 K": [6.1, 6.1, 6.0, 5.4], "600 K": [5.2, 5.2, 5.2, 4.9], "900 K": [4.7, 4.7, 4.7, 4.5]}, "highest_power_factor_over_relaxation_time_1e10_W_per_m_K2_s": {"300 K": 8.3, "600 K": 11, "900 K": 11}, "doping_at_that_power_factor_per_cm3": {"300 K": 5e+20, "600 K": 1e+21, "900 K": 1e+21}, "seebeck_coefficient_at_that_power_factor_microvolt_per_K": {"300 K": 188, "600 K": 203, "900 K": 240}, "gap_of_these_bands_eV": 5.33}, "structure": {"cell": {"a": 7.902, "b": 11.846, "c": 11.717, "beta": 109.42}, "sites": [["La", "8f", 0.1816, 0.1264, 0.096], ["W", "4e", 0, 0.8819, 0.25], ["W", "8f", 0.1543, 0.3537, 0.5464], ["O", "8f", 0.0123, 0.0404, 0.8853], ["O", "8f", 0.0685, 0.3001, 0.9617], ["O", "8f", 0.1179, 0.2126, 0.4266], ["O", "8f", 0.1373, 0.4613, 0.4413], ["O", "8f", 0.1909, 0.2043, 0.7803], ["O", "8f", 0.219, 0.4223, 0.69]], "relaxed_in": "r²SCAN", "starting_structure": "a calculated one from the Materials Project"}, "ground_state": {"method": "r²SCAN", "program": "dft", "energy_above_hull_meV_per_atom": 0, "magnetic_order": "none"}, "notes_on_the_results": {"notes": ["The holes are so heavy that they may hop rather than move in bands, which the calculation assumes.", "The bands are r²SCAN's, corrected by a fit to HSE06's own levels at 34 k-points. Near the edges the fit misses a point that is left out of it by about 5 meV, on average.", "The bands have a gap of 5.33 eV, against a gap of 4.25 eV in r²SCAN with spin–orbit coupling. HSE06 places f bands only roughly, so these results would be unreliable if the narrow f bands of La lay near a band edge, which this calculation doesn't tell.", "Within 0.3 eV of their top, the valence bands have maxima at the zone-boundary point k = (0, 1, 0) (one valley), at the zone-boundary point k = (0.5, 0.5, −0.5) (one valley), at a point near k = (0.65, 0.02, −0.64) (2 valleys, 0.06 eV lower), at the zone-boundary point k = (0.5, 0.5, 0) (one valley, 0.12 eV lower) and further off at other points. Here k is in the reciprocal axes of the conventional cell. Valleys with a barrier of under 15 meV between them count as one. Where two bands cross, the interpolation can make the crossing look like a valley.", "The sums count the calculated bands' states within 1.2 eV of the band edges, with BoltzTraP2's limit on the Fermi function's argument (fd._FD_XMAX) set to 60. For the second set, our script finds the mean squared velocity at each energy in bins of 0.005 meV, on up to eight randomly shifted k-meshes.", "BoltzTraP2 interpolated the bands from 227 k-points that symmetry leaves distinct, and misses further points near the edges by about 2 meV. The crystal's lattice planes lie up to 11.1 Å apart, so each k-point near a band edge was put on a line of 12 across the zone, at right angles to those planes. As a check, the sums were repeated with lines of half as many, and with a Fourier series that is smoother from one line to the next, each time with other random shifts. That changes the given tables of Seebeck coefficients and conductivities by 5% or less, with a coefficient's size taken as at least 86 μV/K and at most 500. Any that it changes by over 5%, or doesn't give, is null, as is an axis's coefficient wherever its conductivity is. So is any mass or power factor that rests on one, or itself changes by over 10%, or whose best doping isn't settled.", "The highest power factor is sought among the dopings of 10¹⁷ to 10²¹ per cm³ that give the coefficient the carriers' own sign, and leave the Fermi level within 0.5 eV of the gap. At 600 and 900 K it is still rising at one of those limits."]}, "run_times": {"this_property": ["r²SCAN+SOC single point with band energies, 9 runs (34 atoms, 18 k-points): from 26 s (bands at 4 k-points) to 8.2 min (bands at 42 k-points) on 16 vCPUs, summing to 21 min.", "Gaussian-process model of a hybrid's correction to the bands, 3 runs: 1 to 2 s each on 4 vCPUs (AMD EPYC), summing to 5 s.", "HSE06+SOC single point with band energies, 5 runs (34 atoms, 9 k-points, bands at 6 k-points, light settings): 2.8 to 3.1 min each on 32 vCPUs (AMD EPYC), summing to 15 min.", "BoltzTraP2, band interpolation and Boltzmann transport, 3 runs (34 atoms, 36 bands): from 24 s (116 irreducible k-points) to 28 s (227 irreducible k-points) on 4 vCPUs (Intel Xeon), summing to 79 s.", "BoltzTraP2, band interpolation and search for valleys (34 atoms, 36 bands, 67 irreducible k-points): 2 s on 4 vCPUs (Intel Xeon).", "Together these used 14 vCPU-hours."]}}